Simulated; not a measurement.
{"formula": "InTe", "space_group": "Fm-3m", "property": "relaxed structure and ground state", "method": {"name": "optB88-vdW", "program": "VASP 6.6.1", "in_general": "The crystal is relaxed with density functional theory in VASP, a plane-wave PAW code, using optB88-vdW, a nonlocal van der Waals functional, with spin. DFT starts from a learned potential's guess (PET-MAD or PET-OMat) where that lies near the starting structure, and from the starting structure too where the guess goes far. A few collinear magnetic orders are tried wherever a moment survives, and the relaxation keeps the starting symmetry unless such an order lowers it. All this is at 0 K, for perfectly ordered crystals, without zero-point energy, spin–orbit coupling or a Hubbard U. VASP gives the energies, forces and stresses, and our own optimiser moves the atoms and the cell, with the stress corrected for the finite cutoff."}, "structure": {"cell": {"a": 6.287}, "sites": [["In", "4a", 0, 0, 0], ["Te", "4b", 0.5, 0.5, 0.5]], "relaxed_in": "optB88-vdW", "starting_structure": "a measured one from the Crystallography Open Database", "before_relaxation": {"space_group": "Fm-3m", "cell": {"a": 6.16}, "sites": [["In", "4a", 0, 0, 0], ["Te", "4b", 0.5, 0.5, 0.5]]}}, "values": {"volume_Å3_per_atom": 31.06, "density_g_per_cm3": 6.48, "formation_energy_eV_per_atom": -0.314, "band_gap_eV": 0.0, "magnetic_order": "none"}, "measured": ["Measured at an unlisted temperature: a = 6.160 Å (Science 147, 1569, 1965; COD 1539306). That crystal was made under high pressure. The relaxed volume is 6.3% larger."], "notes_on_the_results": {"notes": ["Relaxed InTe: space group Fm-3m, 2 atoms in the primitive cell, 31.06 Å³ per atom, 6.48 g/cm³", "Neighbours: In has 6 Te at 3.14 Å [InTe₆ octahedron]. Te has 6 In at 3.14 Å.", "Formation energy: −0.314 eV per atom, from tetragonal In (space group I4/mmm) and trigonal Te (space group P3_121).", "Magnetism: no moments survive from a start with parallel spins.", "Band gap (optB88-vdW): none, so it is a metal. The density of states at the Fermi level, averaged over about 0.1 eV, is 0.53 per eV per atom."]}, "run_times": {"this_calculation": ["VASP, optB88-vdW single point (2 atoms, 4×4×4 k-mesh, spin-polarised, light settings): 13 s on 16 vCPUs (Intel Xeon).", "The learned potential PET-OMat, finite-difference Hessian to precondition DFT's relaxation, 2 runs (2 atoms): 8 to 9 s each on 4 vCPUs (AMD EPYC).", "VASP, optB88-vdW relaxation, 2 runs (2 atoms, 3 steps): 43 s (9×9×9 k-mesh) and 58 s (12×12×12 k-mesh) on 16 vCPUs.", "VASP, optB88-vdW single point with band energies (2 atoms, 9×9×9 k-mesh, bands at 72 k-points): 23 s on 16 vCPUs (AMD EPYC).", "Together these used 38 vCPU-minutes."]}}